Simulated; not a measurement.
{"material": "amorphous Si₂Ta₂O₉ on InGaP₂", "family": "amorphous insulators on silicon, germanium and other cubic channels", "design": {"channel": "InGaP2", "host": "Ta", "guest": "Si", "share": 0.5, "nitrogen": 0}, "what": "one cell of amorphous Si₂Ta₂O₉", "formula": "Ta16O72Si16", "method": "Quenched from the melt with the learned potential PET-MAD, which also gave the vibrations, and relaxed with its cell in r²SCAN (our DFT code). The gap with vibrations is from one snapshot, so its difference from the gap at rest is noisy. A gap is at Γ. It passes over one filled level for every 20 anions, and up to as many empty ones that are spread over fewer than ten atoms. The optical permittivity is from r²SCAN in VASP.", "check_against_measurements": {"summary": "This method failed its check, against internal photoemission from one group on 12 channels and photoemission from seven groups on silicon. Between channels, a change in the insulator's conduction edge over the channel's valence edge was 0.68 eV off (root mean square), where 0.5 was allowed and predicting no change gives 0.70. A change of insulator was 0.69 eV off for electrons, against 0.64, and 0.87 for holes, against 0.92. Without silica, both were about twice as far off as predicting no change. Against internal photoemission, the conduction edges of insulators other than silica lay 0.5 eV too low on silicon, on average, and 0.5 eV too high on germanium. Barriers for holes were 0.7 eV too high on average, and Al₂O₃'s and HfO₂'s on silicon 0.9 to 2.3 eV too high. Nine of the alloy channels weren't compared, SiGe among them. The channel's gap, which the barrier for electrons subtracts, is unchecked, as are the density, the permittivity and the bonds.", "properties": {}}, "caveats": ["By our own rule, a cell is partly crystallised if its cations' strongest Bragg peak is over half a perfect crystal's. Glassy ones have 0.15 to 0.4 of it, and some lie between.", "The hybrid's gaps of these glasses can miss those of real films by about 2 eV either way. Silica's is 9.9 eV against a measured 8.9 (Afanas'ev and Stesmans, 2000)."], "quench_ps": 13.8, "partly_crystallised": false, "density_g_cm3": 4.81, "optical_permittivity_zz": 3.076, "gap_ev": {"r2scan": 4.114, "hse06": 5.258, "dielectric_dependent_pbe0": 6.761, "dielectric_dependent_pbe0_with_vibrations": 6.472}, "cations": {"Si": {"anions_around": 4.0, "median_bond_angstrom": 1.621}, "Ta": {"anions_around": 5.375, "median_bond_angstrom": 1.926}}, "largest_force_left_ev_angstrom": 0.062, "structure_from_learned_potential": {"lattice_angstrom": [[11.608, 0.0, 0.0], [0.0, 11.608, 0.0], [0.0, 0.0, 11.608]], "sites_fractional": [["O", 0.0131, 0.2151, 0.76], ["O", 0.3329, 0.1428, 0.2677], ["O", 0.5124, 0.7695, 0.298], ["O", 0.3377, 0.1685, 0.675], ["O", 0.6855, 0.6278, 0.2581], ["O", 0.3275, 0.6883, 0.1014], ["O", 0.6862, 0.3888, 0.1228], ["O", 0.6014, 0.5767, 0.781], ["Ta", 0.3624, 0.0702, 0.5461], ["O", 0.3969, 0.6013, 0.8876], ["Ta", 0.2073, 0.23, 0.3272], ["O", 0.9305, 0.7697, 0.9482], ["O", 0.0665, 0.1565, 0.3631], ["Ta", 0.4926, 0.1245, 0.3003], ["Ta", 0.22, 0.787, 0.5477], ["O", 0.1868, 0.2979, 0.9429], ["Si", 0.8414, 0.8493, 0.8677], ["O", 0.3128, 0.5701, 0.2929], ["O", 0.1981, 0.7947, 0.8882], ["O", 0.2594, 0.9474, 0.5569], ["Si", 0.9901, 0.1156, 0.4734], ["Si", 0.9866, 0.9098, 0.6472], ["Ta", 0.0277, 0.6869, 0.0452], ["O", 0.6888, 0.2507, 0.5346], ["O", 0.2148, 0.3864, 0.3752], ["O", 0.8942, 0.6884, 0.3591], ["Si", 0.2663, 0.8108, 0.1356], ["O", 0.0225, 0.03, 0.5811], ["O", 0.2849, 0.4647, 0.082], ["O", 0.5393, 0.7855, 0.7505], ["Si", 0.2101, 0.5262, 0.3753], ["O", 0.9017, 0.4674, 0.3685], ["O", 0.8875, 0.8565, 0.5562], ["O", 0.4395, 0.9728, 0.3952], ["O", 0.8684, 0.3733, 0.6798], ["O", 0.1527, 0.0255, 0.9012], ["Si", 0.4069, 0.8411, 0.3561], ["O", 0.4932, 0.0111, 0.6406], ["O", 0.421, 0.4174, 0.7833], ["Si", 0.3472, 0.5627, 0.1581], ["O", 0.5077, 0.3962, 0.5541], ["O", 0.7695, 0.9971, 0.1935], ["O", 0.4835, 0.5266, 0.164], ["Ta", 0.8937, 0.4606, 0.5404], ["Ta", 0.8114, 0.737, 0.4932], ["Si", 0.9567, 0.578, 0.3001], ["Si", 0.2483, 0.9245, 0.9111], ["O", 0.2913, 0.9126, 0.0447], ["O", 0.543, 0.9334, 0.9558], ["O", 0.2547, 0.1713, 0.4706], ["Ta", 0.2508, 0.6484, 0.8285], ["O", 0.1974, 0.2775, 0.1648], ["Ta", 0.5548, 0.2879, 0.0502], ["Ta", 0.5146, 0.937, 0.7953], ["O", 0.6287, 0.1515, 0.0187], ["O", 0.9777, 0.1705, 0.0037], ["O", 0.6614, 0.1434, 0.3306], ["O", 0.0921, 0.825, 0.6619], ["O", 0.5385, 0.0142, 0.1881], ["O", 0.5581, 0.4268, 0.9496], ["O", 0.7271, 0.472, 0.53], ["O", 0.8059, 0.1473, 0.6966], ["Ta", 0.6598, 0.9769, 0.0685], ["Si", 0.6344, 0.3722, 0.5021], ["O", 0.8916, 0.0492, 0.4012], ["O", 0.6554, 0.0147, 0.7734], ["O", 0.5156, 0.2665, 0.2059], ["O", 0.9462, 0.5976, 0.1581], ["O", 0.0936, 0.5695, 0.3159], ["Si", 0.1816, 0.4783, 0.6114], ["O", 0.1175, 0.599, 0.9545], ["O", 0.3052, 0.8511, 0.2602], ["O", 0.3665, 0.7691, 0.4656], ["O", 0.9468, 0.2327, 0.5373], ["O", 0.756, 0.7531, 0.8089], ["O", 0.3927, 0.2729, 0.0205], ["O", 0.5519, 0.2261, 0.7112], ["Ta", 0.6532, 0.1155, 0.6375], ["O", 0.6867, 0.7072, 0.5979], ["O", 0.4763, 0.1687, 0.4637], ["Si", 0.6437, 0.7643, 0.2559], ["O", 0.2713, 0.3757, 0.613], ["Ta", 0.4185, 0.313, 0.6631], ["O", 0.9159, 0.9173, 0.7692], ["O", 0.6861, 0.0093, 0.5145], ["O", 0.2966, 0.7125, 0.6949], ["O", 0.3516, 0.954, 0.8239], ["O", 0.6142, 0.3977, 0.3639], ["Ta", 0.6212, 0.4809, 0.2308], ["Si", 0.6491, 0.7006, 0.7342], ["Ta", 0.7452, 0.0134, 0.3567], ["Si", 0.5006, 0.5084, 0.8534], ["O", 0.6579, 0.8161, 0.1302], ["Si", 0.2663, 0.3265, 0.0549], ["O", 0.2241, 0.5726, 0.5096], ["O", 0.1222, 0.7763, 0.4341], ["O", 0.719, 0.829, 0.3628], ["O", 0.1259, 0.7814, 0.1298], ["O", 0.0561, 0.4438, 0.5641], ["Si", 0.9056, 0.2392, 0.6747], ["O", 0.8958, 0.617, 0.5723], ["Ta", 0.0844, 0.1758, 0.9011], ["O", 0.171, 0.5349, 0.739], ["O", 0.779, 0.9336, 0.9581]]}, "structure_after_r2scan": {"lattice_angstrom": [[12.334, 0.162, 0.262], [0.162, 10.99, 0.107], [0.262, 0.107, 11.462]], "sites_fractional": [["O", 0.0255, 0.2197, 0.7578], ["O", 0.3327, 0.1766, 0.2789], ["O", 0.5015, 0.7806, 0.3272], ["O", 0.3523, 0.2085, 0.6755], ["O", 0.649, 0.6071, 0.2807], ["O", 0.3312, 0.6947, 0.0981], ["O", 0.653, 0.4048, 0.0839], ["O", 0.6115, 0.5697, 0.8165], ["Ta", 0.3468, 0.084, 0.5696], ["O", 0.3917, 0.5814, 0.8799], ["Ta", 0.1925, 0.2342, 0.3345], ["O", 0.9387, 0.7767, 0.9512], ["O", 0.0634, 0.1425, 0.3628], ["Ta", 0.4773, 0.1288, 0.3085], ["Ta", 0.1976, 0.8129, 0.5573], ["O", 0.2046, 0.3023, 0.9428], ["Si", 0.8383, 0.84, 0.8779], ["O", 0.3003, 0.5878, 0.2969], ["O", 0.1864, 0.7868, 0.9105], ["O", 0.2401, 0.9678, 0.6112], ["Si", 0.9738, 0.1067, 0.4629], ["Si", 0.9557, 0.8835, 0.6352], ["Ta", 0.0514, 0.6957, 0.0307], ["O", 0.7325, 0.2624, 0.5341], ["O", 0.1876, 0.4034, 0.3637], ["O", 0.8726, 0.6638, 0.335], ["Si", 0.2619, 0.8153, 0.1451], ["O", 0.9894, 0.0123, 0.5717], ["O", 0.2808, 0.4624, 0.097], ["O", 0.5618, 0.7855, 0.7522], ["Si", 0.1937, 0.551, 0.3721], ["O", 0.9548, 0.4433, 0.3558], ["O", 0.8711, 0.8272, 0.5424], ["O", 0.4128, 0.9894, 0.4087], ["O", 0.8838, 0.3854, 0.6794], ["O", 0.1614, 0.0296, 0.8864], ["Si", 0.3899, 0.8478, 0.3707], ["O", 0.4648, 0.9946, 0.6445], ["O", 0.4603, 0.4603, 0.7033], ["Si", 0.3467, 0.5636, 0.1641], ["O", 0.5623, 0.4124, 0.4857], ["O", 0.7399, 0.9977, 0.2073], ["O", 0.4705, 0.5191, 0.1748], ["Ta", 0.9404, 0.4401, 0.5284], ["Ta", 0.8077, 0.687, 0.4904], ["Si", 0.9697, 0.5742, 0.2852], ["Si", 0.2446, 0.92, 0.9194], ["O", 0.2744, 0.929, 0.0551], ["O", 0.5405, 0.9236, 0.9621], ["O", 0.2368, 0.1732, 0.4793], ["Ta", 0.2506, 0.6303, 0.832], ["O", 0.1815, 0.2631, 0.1655], ["Ta", 0.537, 0.2833, 0.0443], ["Ta", 0.5064, 0.9363, 0.7946], ["O", 0.6196, 0.1466, 0.0173], ["O", 0.9996, 0.1801, 0.0083], ["O", 0.6252, 0.1154, 0.3668], ["O", 0.0605, 0.7985, 0.6577], ["O", 0.5205, 0.0266, 0.188], ["O", 0.5207, 0.3819, 0.9094], ["O", 0.775, 0.4929, 0.4937], ["O", 0.8196, 0.1579, 0.7252], ["Ta", 0.6433, 0.965, 0.0701], ["Si", 0.6921, 0.3822, 0.4661], ["O", 0.8708, 0.0678, 0.3912], ["O", 0.6265, 0.0405, 0.7818], ["O", 0.5252, 0.2875, 0.2225], ["O", 0.9769, 0.5924, 0.142], ["O", 0.0878, 0.6158, 0.3221], ["Si", 0.2028, 0.4754, 0.5998], ["O", 0.1213, 0.5801, 0.9413], ["O", 0.3063, 0.8569, 0.2658], ["O", 0.3415, 0.7789, 0.483], ["O", 0.9502, 0.2327, 0.5399], ["O", 0.7603, 0.7335, 0.8354], ["O", 0.3847, 0.2545, 0.0517], ["O", 0.564, 0.2438, 0.6729], ["Ta", 0.6851, 0.1346, 0.6519], ["O", 0.7069, 0.6759, 0.6219], ["O", 0.4487, 0.2028, 0.4726], ["Si", 0.6232, 0.7524, 0.2794], ["O", 0.3118, 0.4069, 0.5537], ["Ta", 0.4518, 0.3323, 0.5939], ["O", 0.8898, 0.9055, 0.7602], ["O", 0.7026, 0.0087, 0.5475], ["O", 0.275, 0.7218, 0.7052], ["O", 0.3547, 0.9272, 0.8412], ["O", 0.7077, 0.3676, 0.3248], ["Ta", 0.6065, 0.4485, 0.2298], ["Si", 0.6639, 0.6894, 0.7566], ["Ta", 0.7358, 0.0004, 0.3699], ["Si", 0.4974, 0.5006, 0.8279], ["O", 0.6388, 0.8075, 0.1492], ["Si", 0.2628, 0.3191, 0.0662], ["O", 0.1972, 0.5969, 0.5094], ["O", 0.1299, 0.8516, 0.4309], ["O", 0.7041, 0.8146, 0.3774], ["O", 0.1334, 0.7768, 0.1401], ["O", 0.086, 0.417, 0.5733], ["Si", 0.9185, 0.2423, 0.6852], ["O", 0.9355, 0.6064, 0.5517], ["Ta", 0.0987, 0.1882, 0.899], ["O", 0.2024, 0.5025, 0.7373], ["O", 0.7681, 0.9283, 0.9655]]}, "run_times": ["r²SCAN and HSE06 on the channel's crystal in our DFT code (8 atoms): 85 s on 16 vCPUs (Intel Xeon).", "melt, quench and vibrations of the glass with PET-MAD, 6 runs (104 atoms): 1,718 to 2,191 s each on 4 vCPUs (AMD EPYC).", "r²SCAN relaxation of the glass in our DFT code, 6 runs (104 atoms): 182 to 539 s each on 16 vCPUs (AMD EPYC, Intel Xeon).", "levels of the glass in our DFT code, once with HSE06 and twice with dielectric-dependent PBE0, 6 runs (104 atoms): 229 to 577 s each on 16 vCPUs (AMD EPYC, Intel Xeon).", "melt and quench of the insulator on the channel with PET-MAD, 10 runs (230 atoms): 535 to 1,407 s each on 16 vCPUs (AMD EPYC, Intel Xeon).", "r²SCAN relaxation of the stack in our DFT code, 10 runs (230 atoms): 149 to 795 s each on 16 vCPUs (AMD EPYC, Intel Xeon)."]}